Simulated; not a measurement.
{"formula": "Ca3SeS2", "space_group": "P-3m1", "property": "elastic stiffness", "method": {"name": "r²SCAN, from the stresses under strains of about 1% with the atoms relaxed, at 0 K", "program": "dft", "known_error": "In our tests of r²SCAN on semiconductors and insulators without moments, the bulk modulus was typically 6% from the measured one (167 crystals), and the shear modulus 4%, mostly too high (57)."}, "notes": ["The constants are the independent ones, in Voigt's notation, with x along a and y in the plane of a and b.", "The first three moduli are a polycrystal's, as Hill's means of Reuss's and Voigt's bounds, and they give the sound speeds and the Debye temperature. The hydrostatic bulk modulus is a single crystal's, in the limit of zero pressure. The minimum conductivity is Cahill's estimate of what vibrations alone would carry in the same solid fully disordered, at high temperature, and isn't the crystal's.", "An elastically stable crystal can still have unstable vibrations.", "The remaining notes are on the crystal's structure and ground state.", "The gap in r²SCAN is typically 20 to 30% too narrow, by our tests."], "values": {"bulk_modulus_GPa": 58.0, "shear_modulus_GPa": 40.6, "young_modulus_GPa": 98.8, "poisson_ratio": 0.22, "elastically_stable": true, "elastic_constants_GPa": {"C11": 110, "C12": 29.1, "C13": 35.5, "C33": 103, "C44": 46.9, "C14": 8.9}, "density_g_per_cm3": 3.03, "hydrostatic_bulk_modulus_GPa": 58.0, "bulk_modulus_bounds_GPa": [58.0, 58.0], "shear_modulus_bounds_GPa": [39.7, 41.6], "universal_anisotropy_index": 0.25, "bulk_over_shear_modulus": 1.43, "young_moduli_along_x_y_z_GPa": [92.0, 92.0, 84.9], "linear_compressibilities_along_x_y_z_per_TPa": [5.74, 5.74, 5.74], "longitudinal_sound_speed_km_per_s": 6.09, "transverse_sound_speed_km_per_s": 3.66, "mean_sound_speed_km_per_s": 4.05, "debye_temperature_K": 418, "minimum_lattice_thermal_conductivity_W_per_m_K": 0.9}, "structure": {"cell": {"a": 4.083, "c": 10.008}, "sites": [["Ca", "1a", 0, 0, 0], ["Ca", "2d", "1/3", "2/3", 0.3255], ["Se", "1b", 0, 0, 0.5], ["S", "2d", "1/3", "2/3", 0.8372]], "relaxed_in": "r²SCAN", "starting_structure": "a calculated one from the Open Quantum Materials Database"}, "ground_state": {"method": "r²SCAN", "program": "dft", "energy_above_hull_meV_per_atom": 7, "magnetic_order": "none"}, "run_times": {"this_property": ["r²SCAN relaxation in a fixed cell for the elastic constants, 4 runs (6 atoms, 144 k-points): from 11 s to 15 s (both of those: 2 steps) on 4 vCPUs (AMD EPYC), summing to 52 s."]}}